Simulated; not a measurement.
{"formula": "Li3N", "space_group": "P6/mmm", "property": "the elastic constants, and the bulk, shear and Young's moduli", "method": {"name": "small strains, starting from the crystal as relaxed in rev-vdW-DF2", "program": "VASP 6.6.1", "run_in": "rev-vdW-DF2", "as_run": ["VASP strained the relaxed crystal, in rev-vdW-DF2."], "in_general": "The cell is strained slightly along each independent direction, its atoms are relaxed, and the elastic constants are read from the stresses, in the ground state's own method and magnetic order. The moduli are Hill's means for a dense polycrystal at 0 K. They say how a perfect crystal gives at first, and nothing of when it yields or breaks. Our DFT code, VASP or ABINIT gives the forces and stresses, and our own scripts fit the constants to them. Outside our DFT code they also relax the atoms, and they correct VASP's stress for its cutoff."}, "notes": ["VASP strained the relaxed crystal, in rev-vdW-DF2."], "caution": "Some of these results are doubtful; see the notes after them.", "values": {"bulk_modulus_in_GPa": null, "shear_modulus_in_GPa": null, "Young's_modulus_in_GPa": null}, "structure": {"cell": {"a": 3.623, "c": 3.859}, "sites": [["Li", "1a", 0, 0, 0], ["Li", "2d", "1/3", "2/3", 0.5], ["N", "1b", 0, 0, 0.5]], "relaxed_in": "rev-vdW-DF2", "starting_structure": "a measured one from the Crystallography Open Database"}, "notes_on_the_results": {"notes": ["Stiffness: no reliable result. Two cells with opposite strains lie on average 0.12 meV per atom lower than they would if their stress were linear in the strain, so the stresses give no reliable elastic constants. That happens where the atoms are about to shift off their places, and any strain of that kind tips them.", "A linear fit to the stresses all the same gives, in GPa, C₁₁ = 108, C₁₂ = 21.1, C₁₃ = 6.1, C₃₃ = 146, C₄₄ = 16.3 (atoms relaxed under strains of about 1%, x along a and y in the plane of a and b). Hill's mean of those gives a bulk modulus of 47.5 GPa and a shear modulus of 32.2 GPa. These numbers may be far off, and don't count as results."]}, "run_times": {"this_calculation": ["The learned potential PET-OMat, finite-difference Hessian to precondition DFT's relaxation, 5 runs (4 atoms): 1 to 11 s each on 4 vCPUs (AMD EPYC), summing to 25 s.", "VASP, rev-vdW-DF2 relaxation in a fixed cell for the elastic constants, 5 runs (4 atoms, 8×8×8 k-mesh): from 14 s (1 step) to 2.2 min (12 steps) on 16 vCPUs, summing to 3.6 min.", "Together these used 59 vCPU-minutes."]}}